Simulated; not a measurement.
{"formula": "Ga0.733Ru0.267P", "space_group": "F-43m", "property": "random alloy", "of": {"alloy": "Ga1-xRuxP", "x": 0.267}, "method": {"name": "r²SCAN on a special quasirandom cell of 60 atoms, at 0 K and without the entropy of mixing", "program": "The DFT code, and icet 4.0 for the arrangement", "known_error": "We have no test on such alloys, and in our tests on eight alloys of two metals, the mixing energy missed the measured or fitted one by 17 meV per atom on average, and by 48 in Cu–Au."}, "notes": ["The distances are means over each shared site's 4 nearest atoms."], "caution": "Some of these results are doubtful; see the notes after them.", "values": {"mixing_energy_meV_per_atom": 123.3, "interaction_parameter_eV_per_shared_site": 1.261, "formation_energy_eV_per_atom": -0.364, "net_spin_moment_μB_per_atom": 0.0, "density_g_per_cm3": 4.62, "volume_Å3_per_atom": 19.59, "volume_above_vegards_law_percent": 0.6, "mean_nearest_neighbour_distances_Å": {"Ga–P": 2.36, "Ru–P": 2.26}}, "structure": {"cell": {"a": 5.391}, "sites": [[{"Ga": 0.733, "Ru": 0.267}, "4a", 0, 0, 0], ["P", "4c", 0.25, 0.25, 0.25]], "relaxed_in": "r²SCAN", "starting_structure": "one between the relaxed GaP and RuP, both begun in the structure of GaP, which is a measured one from the Crystallography Open Database"}, "ground_state": {"method": "r²SCAN", "program": "dft", "energy_above_hull_meV_per_atom": 203}, "notes_on_the_results": {"notes": ["The cell has no gap in r²SCAN, so HSE06 wasn't run.", "Among measured and predicted phases the hull is of GaP (F-43m), RuP2 (Pnnm) and RuGa2 (Fddd), and lies 80 meV per atom below the end members in this structure, from which the mixing energy is taken.", "The mixing energy takes the end members on the cell's own k-points, and would be 123.3 meV per atom with them on their usual meshes. In our tests on small cells of metals, the k-points left errors of up to 4 meV per atom in the mixing energy.", "Neither end member was found to have moments, and the cell was started with parallel spins on Ru. Another cell, which was started without spin, gave a mixing energy of 123.3 meV per atom, at x = 0.267. No other start was tried, so a lower state may exist.", "The cell ended with next to no moment.", "The structure is the supercell's average, in GaP's symmetry, and the atoms lie up to 0.20 Å from its sites. A learned potential took the relaxation's first steps, and DFT finished it.", "The formation energy is relative to hcp Ru, α-Ga and black P (measured enthalpies usually start from red P or else from white P, which lies higher)."]}, "run_times": {"this_property": ["r²SCAN single point, 2 runs (2 atoms): 5 s (1,024 k-points) and 6 s (6×6×6 k-mesh, spin-polarised) on 4 vCPUs (Intel Xeon).", "r²SCAN relaxation (2 atoms, 6×6×6 k-mesh, 4 steps): 5 s on 4 vCPUs (Intel Xeon).", "r²SCAN single point with band energies, 3 runs (2 atoms, 6×6×6 k-mesh): from 4 s (bands at 69 k-points) to 5 s (bands at 13 k-points) on 4 vCPUs (Intel Xeon), summing to 13 s.", "The learned potential PET-MAD, first guess at the structure, which DFT may not use (2 atoms): 11 s on 4 vCPUs (AMD EPYC).", "r²SCAN single point, 7 runs (2 atoms): from 4 s (7×7×7 k-mesh, spin-polarised) to 16 s (2,880 k-points) on 4 vCPUs (AMD EPYC), summing to 56 s.", "r²SCAN single point, 2 runs (60 atoms, 96 k-points): 2.8 to 3.2 min each on 16 vCPUs (AMD EPYC).", "r²SCAN relaxation, 5 runs (2 atoms): from 5 s (1,024 k-points, 2 steps) to 11 s (18×18×18 k-mesh, 4 steps) on 4 vCPUs (AMD EPYC), summing to 44 s.", "r²SCAN relaxation, 3 runs (60 atoms, 48 k-points, 6 steps): from 2.4 min to 8.8 min (spin-polarised) on 16 vCPUs (AMD EPYC), summing to 19 min.", "r²SCAN single point with band energies (2 atoms, 11×11×11 k-mesh, bands at 199 k-points): 5 s on 4 vCPUs (AMD EPYC).", "The learned potential PET-OMat, relaxations of the shaken end members, with the choice of their supercell (60 atoms): 43 s on 4 vCPUs (AMD EPYC).", "icet and the learned potential PET-OMat, search for a special quasirandom structure, and its relaxation to start DFT from (60 atoms): 23 s on 4 vCPUs (Intel Xeon).", "Together these used 6.8 vCPU-hours.", "Its runs, timed or not, include those on its pure end members."]}}